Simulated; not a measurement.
{"molecule": "TaF5(AsH3)", "what": "The cross section and rate for the ionisation of (arsine)pentafluorotantalum by electrons, with its polarisability, in the gas", "formula": "H3AsF5Ta", "ligands": {"AsH3": "arsine"}, "about": "Each species is calculated as one molecule in vacuum, in its lowest form found. Molecules are chosen to fill series, and some have never been made.", "series": ["The ions of TaF5L (L neutral), in the gas"], "method": {"structure": "The lowest form found of the neutral, a singlet, from starts that the learned potential OrbMol-v2 proposed. It was relaxed in ωB97X-D3(BJ), in PySCF.", "cross_section": "The binary-encounter-Bethe (BEB) model of Kim and Rudd (Phys. Rev. A 50, 3954), a formula with no fitted constant, on the binding and kinetic energies of Hartree–Fock orbitals from PySCF 2.15.1. Those are in def2-TZVP. The level with the largest share (94%) of the orbital that ωB97X-D3(BJ)'s ion lacks is moved to ωB97M-V's vertical ionisation energy, as is any that lies above that, and the others keep Hartree–Fock's energies, which are often too deep. The rates depend strongly on those levels, so they're rougher than the peak. It's the total over all the ions that a collision gives, but leaves out excitation followed by autoionisation. Orbitals of like energies are listed together. Atoms beyond Ne have that basis uncontracted, and SBKJC core potentials, after Huo and Kim (Chem. Phys. Lett. 319, 576). Ionisation from those cores is left out.", "on_G₀W₀'s_levels": "The same sum, on ωB97X-D3(BJ)'s orbitals in that basis, with their binding energies from PySCF's G₀W₀ (density-fitted, by analytic continuation), and with no level moved. Each estimates a band of the photoelectron spectrum, without spin–orbit coupling, though beyond about 20 eV a real band often breaks up into satellites. Levels that DFT puts deeper than 40 eV only keep DFT's energies, and are marked so. A level's make-up is Löwdin's, in the free atoms' orbitals.", "dipole_and_polarisability": "ωB97M-V without its VV10 term, in PySCF, with all electrons in x2c-TZVPPall and diffuse functions. The polarisability is the electronic part alone, from the dipole in small static fields."}, "checks_against_measurements": ["On 1 measured peak cross section of a transition metal's compound, BEB on Hartree–Fock's levels is off by 0.30 Å² (2.0%), but that is too few to judge. BEB on G₀W₀'s levels is off by 9.7%.", "The rates, and the cross sections away from the peak, aren't checked.", "On 23 measured first photoelectron bands of transition metals' compounds (mostly closed shells), G₀W₀ is off by a mean of 0.25 eV (2.6%) and at most 0.7 eV, which passes the limit of 5% that was set beforehand. Their deeper levels aren't checked.", "On 16 measured polarisabilities (of hydrides, halides, three metallocenes and OsO4), ωB97M-V is off by a mean of 0.31 Å³ (3.6%), which passes the limit of 6% that was set beforehand, as do its trends. It had no case like this one, so this counts as unchecked."], "vertical_ionisation_energy_eV": {"ωB97M-V": 11.72, "PBE0-D3(BJ)": 11.59, "r²SCAN-D4": 11.37, "B2GP-PLYP-D3(BJ)": 11.72, "CCSD(T)": 11.82}, "Hartree–Fock_orbitals_[binding_eV,kinetic_eV,electrons]": [[12.6, 24.8, 2, "moved to the ionisation energy"], [15.3, 17.0, 4], [16.8, 89.4, 2], [17.4, 85.4, 10], [18.0, 80.2, 6], [19.3, 74.3, 8], [20.1, 78.3, 4], [24.9, 10.4, 2], [41.8, 107.6, 4], [42.9, 104.6, 6], [54.3, 47.9, 6], [93.0, 36.3, 2], [715.6, 1013.4, 10]], "BEB_cross_section_Å²": {"12 eV": 0.0277, "15 eV": 0.342, "20 eV": 1.79, "30 eV": 5.68, "50 eV": 9.6, "70 eV": 11.1, "100 eV": 11.7, "200 eV": 10.5, "500 eV": 6.78, "1000 eV": 4.29}, "its_peak": {"eV": 104, "Å²": 11.7}, "BEB_rate_coefficient_for_Maxwellian_electrons_m³_per_s": {"kT = 2 eV": {"value": 5.9e-17, "with_the_methods'_highest_and_lowest_ionisation_energies": [5.7e-17, 7e-17]}, "kT = 3 eV": {"value": 7.4e-16, "with_the_methods'_highest_and_lowest_ionisation_energies": [7.2e-16, 8.1e-16]}, "kT = 5 eV": {"value": 7.2e-15, "with_the_methods'_highest_and_lowest_ionisation_energies": [7.1e-15, 7.6e-15]}, "kT = 10 eV": {"value": 5.3e-14, "with_the_methods'_highest_and_lowest_ionisation_energies": [5.3e-14, 5.5e-14]}}, "on_G₀W₀'s_levels": {"G₀W₀_levels_[binding_eV,kinetic_eV,electrons,make-up]": [[11.9, 31.7, 2, "55% As 4p"], [14.2, 92.0, 2, "100% F 2p"], [14.6, 39.8, 4, "37% H 1s, 33% F 2p"], [14.8, 87.2, 6, "98% F 2p"], [15.1, 70.8, 4, "76% F 2p"], [15.5, 77.2, 6, "89% F 2p"], [16.7, 69.6, 6, "77% F 2p, 21% Ta 5d"], [16.9, 78.4, 2, "87% F 2p"], [17.3, 78.3, 4, "80% F 2p"], [22.4, 10.4, 2, "62% As 4s, 33% H 1s"], [35.8, 109.9, 4, "95% F 2s"], [36.7, 105.8, 6, "86% F 2s"], [48.6, 46.9, 6, "94% Ta 5p", "DFT's"], [82.9, 36.6, 2, "98% Ta 5s", "DFT's"], [673.8, 1012.9, 10, "100% F 1s", "DFT's"]], "BEB_cross_section_Å²": {"12 eV": 0.0074, "15 eV": 0.346, "20 eV": 2.84, "30 eV": 7.32, "50 eV": 11.7, "70 eV": 13.4, "100 eV": 14.0, "200 eV": 12.4, "500 eV": 7.94, "1000 eV": 4.99}, "its_peak": {"eV": 100, "Å²": 14.0}, "BEB_rate_coefficient_for_Maxwellian_electrons_m³_per_s": {"kT = 2 eV": 7.5e-17, "kT = 3 eV": 1e-15, "kT = 5 eV": 9.9e-15, "kT = 10 eV": 6.9e-14}, "agreement": "Its first level, at 11.91 eV, is 2% above ωB97M-V's vertical ionisation energy without its spin–orbit shift. Its peak is 20% above that on Hartree–Fock's levels, and its rate at kT = 3 eV is 38% above theirs."}, "in_ωB97M-V": {"dipole_moment_D": 4.19, "mean_polarisability_Å³": 10.9}, "atoms_in_ωB97X-D3(BJ)_Å": "Ta 0.000 0.000 0.000; F 1.633 -0.716 -0.617; F -0.752 -1.726 -0.148; F -1.749 0.711 0.015; F 0.350 0.020 1.822; F 0.640 1.714 -0.459; As -0.558 -0.062 -2.752; H 0.267 -0.956 -3.627; H -1.925 -0.506 -3.174; H -0.461 1.206 -3.544", "run_times": ["ωB97X-D3(BJ) relaxations of a neutral species, with its vibrations, and its single points in four functionals and with spin–orbit coupling, and its ions at that structure, its Hartree–Fock orbitals and its dipole in small fields, in PySCF (10 atoms): 1,328 s on 8 vCPUs (AMD EPYC).", "ωB97X-D3(BJ) single points of a neutral and its cation, with the neutral's Hartree–Fock orbitals and G0W0 levels, in PySCF (10 atoms): 117 s on 8 vCPUs (Intel Xeon)."]}